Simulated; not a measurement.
{"formula": "Cu3Al", "space_group": "Fm-3m", "property": "dilute substitutional solute", "of": {"solute": "Zr"}, "method": {"name": "r²SCAN supercell, relaxed in a fixed cell and corrected for its strain", "program": "dft", "known_error": "In pure non-magnetic metals, plain r²SCAN missed 22 measured heats of solution by 0.13 eV on average and up to 0.5, 32 changes of volume by 0.6 Å³ and up to 3.8, with transition metals' the worst, and 18 bindings with a vacancy by 0.07 eV and up to 0.2, and all three heats at saturation were 0.3 to 0.7 eV too high; no compound was checked."}, "notes": ["One atom of Zr took the place of one of Al or Cu in a supercell of 64 atoms that repeats every 10.0 Å, and the atoms were relaxed in the fixed cell. Each of three unlike sites was calculated.", "No site between the atoms was calculated. Each relaxation kept its starting symmetry, so a lower form with less would have been missed. Zero-point motion and the entropy of vibrations are left out.", "An element's sites are numbered in the order in which the structure lists them.", "The remaining notes are on the crystal's structure and ground state.", "A real form can lie above another if it is made at high pressure or temperature. DFT can also misrank two forms, as r²SCAN puts rutile above anatase, and hcp Co above bcc."], "structure": {"cell": {"a": 5.782}, "sites": [["Cu", "4a", 0, 0, 0], ["Cu", "8c", 0.25, 0.25, 0.25], ["Al", "4b", 0.5, 0.5, 0.5]], "relaxed_in": "r²SCAN", "starting_structure": "a calculated one from the Materials Project"}, "values": {"replaces": "Al", "heat_of_solution_from_its_element_eV": 0.59, "chemical_potential_of_the_replaced_atom_for_that_heat_from_its_element_eV": -0.61, "heat_of_solution_at_saturation_eV": 1.6, "change_of_volume_Å3_per_solute_atom": 9.5}, "ground_state": {"method": "r²SCAN", "program": "dft", "energy_above_hull_meV_per_atom": 17, "magnetic_order": "none"}, "notes_on_the_results": {"notes": ["Its heat of solution on Al is 0.59 eV, counted from ω-Zr (space group P6/mmm, lower in r²SCAN than its usual form). That is for the growth of the host that favours the solute most, with a chemical potential, counted from the element at 0 K, of −0.61 eV for Al, in equilibrium with solid Cu₁₀Al₃ (structure by analogy). It would be 0.67 eV on Cu1 and 1.18 eV on Cu2, in the growth that favours each. At saturation the heat on Al is 1.60 eV, with chemical potentials, counted from the elements at 0 K, of −1.01 eV for Zr and −0.61 eV for Al, in equilibrium with solid Cu₁₀Al₃ (structure by analogy) and solid Zr₆Cu₁₆Al₇ from the Materials Project. That heat depends on how stable solid Cu₁₀Al₃ really is, for which only a predicted structure was used. The higher that is, the less dissolves.", "Relaxing moves the nearest atoms: 14 Cu by up to 0.10 Å outwards. By the cell's stress and the host's bulk modulus, each atom of Zr would swell the crystal by 9.5 Å³, or 79% of a mean atom's volume. For the fixed cell's strain, 0.04 eV has been taken off its energy there. For so large a misfit, larger cells changed the heats by up to 0.2 eV in our tests. The Zr has next to no moment.", "The remaining notes are on the crystal's structure and ground state.", "The crystal lies 17 meV per atom above another structure of this formula, one from the Materials Project in space group Pmmn."]}, "run_times": {"this_property": ["Choice of a supercell: 2 s on 16 vCPUs (Intel Xeon).", "r²SCAN single point, 3 runs (4 atoms, 3,456 k-points): 6 to 9 s each on 4 vCPUs (Intel Xeon), summing to 22 s.", "r²SCAN single point, 6 runs (64 atoms): from 26 s (3×3×3 k-mesh, spin-polarised) to 93 s (6×6×6 k-mesh) on 16 vCPUs (AMD EPYC), summing to 5.2 min.", "r²SCAN relaxation in a fixed cell, 6 runs (64 atoms, 3×3×3 k-mesh): from 21 s to 47 s (both of those: 4 steps) on 16 vCPUs (AMD EPYC), summing to 3.2 min.", "Together these used 2.3 vCPU-hours.", "Its runs, timed or not, include those on the perfect crystal, but not any shared ones behind its elements' energies and its competing phases."]}}